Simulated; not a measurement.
{"formula": "Li4Be3(PO4)3Br", "space_group": "P-43n", "property": "Bader charges", "method": {"name": "r²SCAN, with Bader's analysis of the density", "program": "our DFT code", "known_error": "In our tests on over 100 crystals, our DFT code's and VASP's mean charges of an element differed by 0.01 e in the median, and by about 0.3 e at most, in perchlorates, where our DFT code's match a calculation with all the electrons."}, "notes": ["A Bader charge is not an oxidation state: in a salt it's usually smaller, and in an alloy it also counts how the atoms share the space.", "Our own script averages the atoms' charges, and gives any maximum of the density on a bond between two like atoms of a non-metal or metalloid to those atoms.", "The remaining notes are on the crystal's structure and ground state.", "The gap in r²SCAN is typically 20 to 30% too narrow, by our tests."], "values": {"mean_charges_e": {"Li": 0.91, "Be": 1.77, "P": 3.9, "O": -1.65, "Br": -0.87}, "mean_basin_volumes_Å3": {"Li": 3.3, "Be": 1.3, "P": 2.7, "O": 16.0, "Br": 45.1}}, "structure": {"cell": {"a": 8.07}, "sites": [["Li", "8e", 0.1828, 0.1828, 0.1828], ["Be", "6c", 0.25, 0.5, 0], ["P", "6d", 0.25, 0, 0.5], ["O", "24i", 0.0814, 0.3639, 0.6444], ["Br", "2a", 0, 0, 0]], "relaxed_in": "r²SCAN", "starting_structure": "a calculated one from the Materials Project"}, "ground_state": {"method": "r²SCAN", "program": "our DFT code", "energy_above_hull_meV_per_atom": 0, "magnetic_order": "none"}, "run_times": {"this_property": ["Our DFT code, r²SCAN single point with Bader charges (46 atoms, 5×5×5 k-mesh): 22 s on 16 vCPUs (AMD EPYC)."]}}